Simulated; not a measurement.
{"formula": "Ca4MnO5", "space_group": "I4/m", "property": "electronic permittivity and Born charges", "method": {"name": "HSE06 perturbation theory, with the ions held, on the structure from r²SCAN+U (U = 1.7 eV on Mn), in its magnetic order", "program": "dft", "known_error": "In our tests of HSE06 on 15 magnetic insulators, beside four in which it gave no value or didn't finish, the electronic permittivity was typically 6% from the measured one, and no crystal's mean error was much over 10%, except in two compounds of Eu, whose values were 20 and 51% too high."}, "notes": ["The indices and the reflectance, at normal incidence, hold well below the gap and above the vibrations, and the polarisability is by Clausius and Mossotti's relation. A single permittivity is a mean over directions, and the single index and the reflectance follow from the mean electronic permittivity. The principal indices are listed lowest first, and the birefringence is their spread.", "Tensors have x along a and y in the plane of a and b, and a Born tensor is that of the atom at its site's listed position, with a row for each direction of the field. An element's sites are numbered in the structure's order.", "The structure's stability wasn't tested in HSE06.", "The remaining notes are on the crystal's structure and ground state.", "In our tests on oxides of divalent Mn or Ni, the gap in r²SCAN with a U was mostly too narrow, by up to 1.8 eV.", "r²SCAN+U can choose the wrong magnetic order, or give one to a crystal that really has none."], "caution": "Some of these results are doubtful; see the notes after them.", "structure": {"cell": {"a": 7.456, "c": 4.746}, "sites": [["Ca", "8h", 0.2027, 0.3994, 0], ["Mn", "2a", 0, 0, 0], ["O", "2b", 0, 0, 0.5], ["O", "8h", 0.0959, 0.7076, 0]], "relaxed_in": "r²SCAN+U (U = 1.7 eV on Mn)", "starting_structure": "a calculated one from the Alexandria database"}, "values": {"electronic_permittivity": 3.56, "refractive_index": 1.89, "principal_refractive_indices": [1.882, 1.882, 1.893], "birefringence": 0.011, "reflectance_below_the_gap": 0.094, "electronic_polarisability_Å3_per_formula_unit": 14.5, "electronic_permittivity_tensor": [[3.54, 0, 0], [0, 3.54, 0], [0, 0, 3.58]], "born_charges_e": [{"site": "Ca", "mean": 2.34, "tensor": [[2.31, 0.06, 0], [0.07, 2.37, 0], [0, 0, 2.32]]}, {"site": "Mn", "mean": 2.3, "tensor": [[2.29, 0.01, 0], [-0.01, 2.29, 0], [0, 0, 2.33]]}, {"site": "O1", "mean": -2.36, "tensor": [[-2.24, 0, 0], [0, -2.24, 0], [0, 0, -2.6]]}, {"site": "O2", "mean": -2.32, "tensor": [[-2.3, 0.05, 0], [0.05, -2.41, 0], [0, 0, -2.26]]}]}, "ground_state": {"method": "r²SCAN+U", "program": "dft", "energy_above_hull_meV_per_atom": 16, "magnetic_order": "antiferromagnetic"}, "notes_on_the_results": {"notes": ["Those differ slightly, which adds to the error of any difference between the runs, and can by itself fail a check.", "The field's k-mesh was a little too coarse. So HSE06's response is corrected by half of the change that PBEsol+U shows from that mesh to a converged one, since HSE06's electronic permittivity changed by about that share in our tests. Uncorrected, the mean electronic permittivity is 3.52."]}, "run_times": {"this_property": ["HSE06 single point (40 atoms, 4 k-points, spin-polarised): 27 s on 16 vCPUs (AMD EPYC).", "HSE06 DFPT permittivity and Born charges with their ground state (40 atoms, 4 k-points, spin-polarised): 11 min on 32 vCPUs (AMD EPYC).", "PBEsol+U single point, 2 runs (40 atoms, spin-polarised): 29 s (3×3×3 k-mesh) and 60 s (72 k-points) on 4 vCPUs (Intel Xeon 6975P-C).", "PBEsol+U single point with band energies, 3 runs (40 atoms, 72 k-points, spin-polarised): from 36 s (bands at 10 k-points) to 5.2 min (bands at 28 k-points) on 4 vCPUs, summing to 6.7 min.", "PBEsol+U DFPT permittivity and Born charges with their ground state (40 atoms, 4 k-points, spin-polarised): 7.3 min on 4 vCPUs (Intel Xeon 6975P-C).", "PBEsol+U DFPT permittivity and Born charges with their ground state (40 atoms, 3×3×3 k-mesh, further k-points of its own for the field's response, spin-polarised): 1.8 min on 4 vCPUs (Intel Xeon 6975P-C).", "Together these used 7.2 vCPU-hours."]}}